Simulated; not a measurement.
{"series": "Guests making the same hops into vacancies of amorphous Mo₂C, in which only the guest changes", "guest": "Ta", "host": "amorphous Mo₂C", "what": "One Ta atom on a site of Mo, hopping into a vacancy of that site's element beside it. A real glass needn't diffuse by vacancies, which can close up, above all when it's warm.", "method": "Plane-wave PAW DFT in our DFT code, in neutral cells at the host's own lattice, with a Gaussian smearing of 0.1 eV and no vibrational terms. r²SCAN relaxed the atoms to about 0.025 eV/Å, and ran climbing-image elastic bands to 0.06, at the one k-point (¼, ¼, ¼) and without the program's default test that a top has only one unstable direction. Its energies are single points with a search for lower electronic states, on a shifted 2×2×2 mesh, with a smooth cutoff centred on 510 eV, and are extrapolated to no smearing. PBEsol and RPBE have the same structures, scaled to the host's volume in that functional, with no relaxation or search of their own, so a very low barrier can come out negative. They start from r²SCAN's state, or for a foreign guest from V to Ni afresh, with a moment on it.", "search": "The learned potential PET-MAD-S 1.6 tried 24 random vacancies, each with up to three of its nearest like atoms. 24 stayed open at both ends of a hop with a barrier, and each took its easiest such hop. r²SCAN ran 12 of them for the host's own atom, and these are among those that it confirmed. So they aren't a fair sample of all its sites, and probably favour that atom over a guest. A guest starts from that atom's band. The potential also relaxed three bowed paths for it, and r²SCAN ran the lowest that went another way, if that was about as low. Other neighbours' hops, and the vacancy's way back round the guest, weren't tried.", "definitions": "The substitution energy is that of exchanging a host atom for the guest, with both elements as reservoirs. It and the binding count from any lower state to which the host relaxed once its atom was put back (host_settled_by_eV). A vacancy's formation energy is against its own element too. The binding is positive where the guest makes the vacancy cheaper to form. The barrier is the path's top over its start. The activation over the host's own atom is the guest's barrier, less that atom's on the same hop and less the binding. An element's reference is its crystal, relaxed in each functional: body-centred cubic Ta; body-centred cubic Mo. A rate is (kT/h) exp(−barrier/kT), with that prefactor assumed, for a guest that is already at the start. It ignores the hop back, and so is no rate of diffusion. Neighbours lie within 0.45 Å of the sum of the two covalent radii. Charges and volumes are Bader's, and are null where the program warned of unstable basins at or beside the guest, and for Be, whose charges proved erratic. Moments are Hirshfeld's, and in a host that is otherwise no magnet a small one on the cell alone may be an artefact. atoms_near lists those within 3.6 Å of the guest, by their x, y and z from it in Å. band is at the one k-point, and gives each image's distance of the guest from its start in Å, and its energy in eV. Of the other bands, an unfinished one was usually stopped as too high, so its top is no saddle, and one to no well ends under 0.05 eV below its top. band's_warnings are the program's own codes. estimated_change_at_a_relaxed_volume_eV comes from the pressures and the bulk modulus, and isn't included in any value.", "lab_check": "This sort of host hasn't been checked. In metallic glasses, changes between guests in the main method's mean activation over the host's own atom missed those in measured activation energies of diffusion by 105% of their size.", "known_errors": "Sites differ, and one guest's barriers in one host scatter by a median 60% of their mean. A missed path leaves a barrier too high. Twice as many bowed paths from another seed moved 48 barriers by a mean of 0.000 eV (0.0% of their mean size). Going from the one k-point to the mesh moved 1309 barriers of voids and vacancies by a mean of 0.05 eV (5% of their mean size), and a 3×3×3 mesh then moved 16 voids' barriers by a mean of 0.02 eV (1% of their mean size). VASP's r²SCAN, on the same structures, differed from 23 barriers by a mean of 0.005 eV (0.5% of their mean size). The test of a top's order left 13 voids' barriers unchanged, 12 of them in metallic glasses. Three more, in trial cells of nitrides, gave no comparison, as the repeat found a lower start. No larger cell was tried.", "the_host": {"cells": "3 periodic cells with no surface, chosen from four or five for a low energy and no strong Bragg peak, though so small a cell can be partly ordered or demixed. Learned potentials quenched them from the melt (NEP89, under 1 GPa, at about 40 and 200 K/ps). The learned PET-MAD-S 1.6 annealed each briefly and kept whichever of 470 or more local disturbances, swaps of unlike atoms among them, lowered it, and r²SCAN relaxed it to about zero stress. Such a glass can still settle further, and a deposited film can be more porous, less pure or crystalline.", "atoms_in_a_cell": {"C": 36, "Mo": 72}, "in_r²SCAN_without_spin": {"density_g_cm3": 9.02, "one_cell's_rough_bulk_modulus_GPa": 280, "states_at_the_Fermi_level_per_eV_and_atom": 0.53, "mean_Bader_charges_e": {"C": -1.48, "Mo": 0.74}}}, "over_the_hops": {"on_Mo_sites": {"substitution_energy_eV": {"count": 4, "mean": {"r²SCAN": -0.51, "PBEsol": -0.41, "RPBE": -0.41}, "r²SCAN's_range": [-0.68, -0.34], "r²SCAN's_standard_error": 0.08, "methods'_agreement_beyond_0.05_eV": {"on_each_member's_sign": {"agree": 4, "disagree": 0}, "on_each_pair's_order": {"agree": 5, "disagree": 0, "too_close_to_tell": 1}}}, "binding_to_the_vacancy_eV": {"count": 3, "mean": {"r²SCAN": 0.08, "PBEsol": 0.09, "RPBE": 0.07}, "r²SCAN's_range": [0.07, 0.09], "r²SCAN's_standard_error": 0.01, "methods'_agreement_beyond_0.05_eV": {"on_each_member's_sign": {"agree": 2, "disagree": 0, "too_close_to_tell": 1}, "on_each_pair's_order": {"agree": 0, "disagree": 0, "too_close_to_tell": 3}}}, "barrier_eV": {"count": 3, "mean": {"r²SCAN": 0.97, "PBEsol": 0.82, "RPBE": 0.86}, "r²SCAN's_range": [0.44, 1.29], "r²SCAN's_standard_error": 0.27, "methods'_agreement_beyond_0.05_eV": {"on_each_member's_sign": {"agree": 3, "disagree": 0}, "on_each_pair's_order": {"agree": 3, "disagree": 0}}}, "activation_over_the_host's_own_atom_eV": {"count": 3, "mean": {"r²SCAN": -0.17, "PBEsol": -0.26, "RPBE": -0.19}, "r²SCAN's_range": [-0.49, 0.34], "r²SCAN's_standard_error": 0.25, "methods'_agreement_beyond_0.05_eV": {"on_each_member's_sign": {"agree": 3, "disagree": 0}, "on_each_pair's_order": {"agree": 3, "disagree": 0}}}}}, "hops": [{"hop": 1, "cell": 1, "between_sites_of": "Mo", "no_barrier": "The guest hardly rests at its start, as its path rises by under 0.05 eV, on the band or in the single points.", "no_binding": "The pair falls from its start with hardly any barrier, so that is no resting place.", "substitution_energy_eV": {"r²SCAN": -0.34, "PBEsol": -0.26, "RPBE": -0.27}, "barrier_of_the_host's_own_atom_eV": {"r²SCAN": 0.32, "PBEsol": 0.25, "RPBE": 0.34}, "vacancy's_formation_energy_with_no_guest_eV": {"r²SCAN": 1.56, "PBEsol": 1.97, "RPBE": 1.5}, "in_r²SCAN": {"with_no_vacancy": {"distance_from_the_site_Å": 0.0, "neighbours": {"C": {"count": 2, "shortest_Å": 2.24, "mean_Å": 2.28}, "Mo": {"count": 10, "shortest_Å": 2.65, "mean_Å": 2.88}}, "charge_e": 0.92, "volume_Å³": 14.4, "moment_μB": 0.0}, "at_the_start": {"neighbours": {"C": {"count": 2, "shortest_Å": 2.13, "mean_Å": 2.24}, "Mo": {"count": 9, "shortest_Å": 2.71, "mean_Å": 2.93}}, "charge_e": 1.03, "volume_Å³": 15.8, "moment_μB": 0.0, "atoms_near": "C 0.95 0.93 1.66; C -1.95 -1.26 -0.39; Mo 0.13 1.72 -2.09; Mo 2.21 -1.73 -0.08; Mo 0.67 -1.22 2.44; Mo -0.54 -2.77 0.26; Mo -1.45 -0.61 -2.39; Mo 2.06 2.08 -0.04; Mo -2.28 -0.68 1.70; Mo 1.96 -0.31 -2.29; C -1.36 2.73 -0.93; Mo 2.88 0.25 1.93"}}}, {"hop": 2, "cell": 1, "between_sites_of": "Mo", "barrier_eV": {"r²SCAN": 1.29, "PBEsol": 1.22, "RPBE": 1.27}, "end_over_start_eV": {"r²SCAN": -0.32, "PBEsol": -0.4, "RPBE": -0.31}, "substitution_energy_eV": {"r²SCAN": -0.68, "PBEsol": -0.57, "RPBE": -0.59}, "binding_to_the_vacancy_eV": {"r²SCAN": 0.07, "PBEsol": 0.1, "RPBE": 0.06}, "activation_over_the_host's_own_atom_eV": {"r²SCAN": -0.35, "PBEsol": -0.45, "RPBE": -0.36}, "barrier_of_the_host's_own_atom_eV": {"r²SCAN": 1.57, "PBEsol": 1.57, "RPBE": 1.57}, "vacancy's_formation_energy_with_no_guest_eV": {"r²SCAN": 2.3, "PBEsol": 2.8, "RPBE": 2.22}, "log10_of_the_hop's_rate_per_s": {"100 °C": {"r²SCAN": -4.6, "PBEsol": -3.6, "RPBE": -4.2, "spread": 1.0}, "400 °C": {"r²SCAN": 3.5, "PBEsol": 4.0, "RPBE": 3.6, "spread": 0.5}}, "in_r²SCAN": {"with_no_vacancy": {"distance_from_the_site_Å": 0.0, "neighbours": {"C": {"count": 4, "shortest_Å": 2.16, "mean_Å": 2.24}, "Mo": {"count": 12, "shortest_Å": 2.74, "mean_Å": 3.01}}, "charge_e": 1.37, "volume_Å³": 12.5, "moment_μB": 0.0}, "at_the_start": {"neighbours": {"C": {"count": 4, "shortest_Å": 2.2, "mean_Å": 2.27}, "Mo": {"count": 11, "shortest_Å": 2.8, "mean_Å": 3.05}}, "charge_e": 1.45, "volume_Å³": 13.7, "moment_μB": 0.0}, "at_the_top": {"neighbours": {"C": {"count": 4, "shortest_Å": 2.09, "mean_Å": 2.38}, "Mo": {"count": 11, "shortest_Å": 2.8, "mean_Å": 3.2}}, "charge_e": 1.55, "volume_Å³": 14.7, "moment_μB": 0.0, "atoms_near": "C -1.84 0.92 0.35; C -0.75 -1.64 -1.30; C 1.97 1.45 -0.22; C 1.39 -1.01 2.15; Mo 2.71 -0.34 0.63; Mo 1.26 2.01 1.62; Mo 1.44 -1.99 -1.50; Mo -2.65 -0.86 -0.78; Mo -1.33 1.27 2.42; Mo -1.05 -3.06 0.29; C -0.65 1.18 -2.96; Mo -0.88 -0.86 -3.19; Mo 1.56 -2.91 1.09; C -1.26 -0.88 3.12; Mo -1.24 3.26 0.19; Mo -2.39 1.69 -1.97; Mo -2.96 -0.76 1.84"}, "moving_most_across_the_top": "the guest", "at_the_end": {"neighbours": {"C": {"count": 4, "shortest_Å": 2.13, "mean_Å": 2.2}, "Mo": {"count": 12, "shortest_Å": 2.94, "mean_Å": 3.1}}, "charge_e": 1.63, "volume_Å³": 13.3, "moment_μB": 0.0}, "jump_Å": 2.49, "neighbours_left_behind": 8, "other_atoms_that_moved_over_1_Å": [], "band": [[0.0, 0.0], [0.2, 0.2], [0.6, 0.95], [1.2], [1.7, 0.84], [2.1, -0.01], [2.4, -0.24], [2.5, -0.27]], "moved_with_spin": false, "rise_in_the_cell's_pressure_from_start_to_top_GPa": -0.59, "estimated_change_at_a_relaxed_volume_eV": {"barrier": 0.0}}}, {"hop": 3, "cell": 2, "between_sites_of": "Mo", "barrier_eV": {"r²SCAN": 0.44, "PBEsol": 0.2, "RPBE": 0.35}, "end_over_start_eV": {"r²SCAN": -1.82, "PBEsol": -1.97, "RPBE": -1.79}, "substitution_energy_eV": {"r²SCAN": -0.4, "PBEsol": -0.33, "RPBE": -0.31}, "binding_to_the_vacancy_eV": {"r²SCAN": 0.07, "PBEsol": 0.06, "RPBE": 0.04}, "activation_over_the_host's_own_atom_eV": {"r²SCAN": -0.49, "PBEsol": -0.54, "RPBE": -0.47}, "barrier_of_the_host's_own_atom_eV": {"r²SCAN": 0.85, "PBEsol": 0.68, "RPBE": 0.78}, "vacancy's_formation_energy_with_no_guest_eV": {"r²SCAN": 2.46, "PBEsol": 2.88, "RPBE": 2.36}, "log10_of_the_hop's_rate_per_s": {"100 °C": {"r²SCAN": 7.0, "PBEsol": 10.1, "RPBE": 8.1, "spread": 3.1}, "400 °C": {"r²SCAN": 9.9, "PBEsol": 11.6, "RPBE": 10.5, "spread": 1.7}}, "in_r²SCAN": {"with_no_vacancy": {"distance_from_the_site_Å": 0.2, "neighbours": {"C": {"count": 2, "shortest_Å": 2.17, "mean_Å": 2.27}, "Mo": {"count": 12, "shortest_Å": 2.61, "mean_Å": 3.0}}, "charge_e": 1.04, "volume_Å³": 14.1, "moment_μB": 0.0}, "at_the_start": {"neighbours": {"C": {"count": 3, "shortest_Å": 2.2, "mean_Å": 2.36}, "Mo": {"count": 9, "shortest_Å": 2.62, "mean_Å": 2.89}}, "charge_e": 1.15, "volume_Å³": 15.3, "moment_μB": 0.0, "atoms_near": "C 2.17 0.14 0.28; C -0.45 -0.05 2.39; C 0.13 0.69 -2.36; Mo -2.48 -0.27 0.79; Mo -0.16 2.44 -1.18; Mo 1.94 -2.06 -0.05; Mo 1.58 -0.75 2.27; Mo 1.99 -0.31 -2.07; Mo 1.57 1.96 1.51; Mo -1.99 0.28 -2.16; Mo -1.07 -2.14 1.96; Mo -1.02 2.05 2.14; C -3.08 -1.07 -0.99; C 0.10 3.32 0.82"}, "at_the_top": {"neighbours": {"C": {"count": 2, "shortest_Å": 2.34, "mean_Å": 2.54}, "Mo": {"count": 10, "shortest_Å": 2.57, "mean_Å": 3.04}}, "charge_e": 1.03, "volume_Å³": 16.5, "moment_μB": 0.0, "atoms_near": "C 1.98 1.03 0.71; Mo 2.18 -1.23 0.56; Mo 2.03 0.73 -1.60; C 0.12 1.75 -2.09; Mo -2.35 0.73 1.34; Mo -1.98 1.29 -1.66; C -2.90 -0.11 -0.45; Mo -1.09 -1.23 2.53; Mo 1.46 0.19 2.72; Mo -0.08 -3.14 0.52; C -0.52 -2.79 -1.51; C -0.52 0.86 3.08; Mo 1.31 -2.09 -2.13; C -1.64 -0.47 -2.79; Mo -0.02 3.22 -0.67"}, "moving_most_across_the_top": "the guest", "at_the_end": {"neighbours": {"C": {"count": 3, "shortest_Å": 2.14, "mean_Å": 2.19}, "Mo": {"count": 12, "shortest_Å": 2.82, "mean_Å": 3.09}}, "charge_e": 1.35, "volume_Å³": 15.0, "moment_μB": 0.0}, "jump_Å": 2.59, "neighbours_left_behind": 7, "other_atoms_that_moved_over_1_Å": [], "band": [[0.0, 0.0], [0.1, 0.06], [0.3, 0.22], [0.8, 0.33], [1.1, 0.43], [1.7, 0.09], [2.2, -1.12], [2.5, -1.59], [2.6, -1.75]], "moved_with_spin": false, "rise_in_the_cell's_pressure_from_start_to_top_GPa": -0.96, "estimated_change_at_a_relaxed_volume_eV": {"barrier": -0.02}}}, {"hop": 4, "cell": 3, "between_sites_of": "Mo", "barrier_eV": {"r²SCAN": 1.18, "PBEsol": 1.02, "RPBE": 0.97}, "end_over_start_eV": {"r²SCAN": 0.16, "PBEsol": -0.04, "RPBE": 0.1}, "substitution_energy_eV": {"r²SCAN": -0.6, "PBEsol": -0.49, "RPBE": -0.49}, "binding_to_the_vacancy_eV": {"r²SCAN": 0.09, "PBEsol": 0.1, "RPBE": 0.1}, "activation_over_the_host's_own_atom_eV": {"r²SCAN": 0.34, "PBEsol": 0.22, "RPBE": 0.26}, "barrier_of_the_host's_own_atom_eV": {"r²SCAN": 0.75, "PBEsol": 0.71, "RPBE": 0.61}, "vacancy's_formation_energy_with_no_guest_eV": {"r²SCAN": 1.33, "PBEsol": 1.71, "RPBE": 1.27}, "log10_of_the_hop's_rate_per_s": {"100 °C": {"r²SCAN": -3.0, "PBEsol": -0.9, "RPBE": -0.2, "spread": 2.8}, "400 °C": {"r²SCAN": 4.3, "PBEsol": 5.5, "RPBE": 5.9, "spread": 1.6}}, "in_r²SCAN": {"with_no_vacancy": {"distance_from_the_site_Å": 0.0, "neighbours": {"C": {"count": 3, "shortest_Å": 2.22, "mean_Å": 2.33}, "Mo": {"count": 11, "shortest_Å": 2.59, "mean_Å": 2.92}}, "charge_e": 1.02, "volume_Å³": 13.6, "moment_μB": 0.0}, "at_the_start": {"neighbours": {"C": {"count": 3, "shortest_Å": 2.18, "mean_Å": 2.32}, "Mo": {"count": 10, "shortest_Å": 2.59, "mean_Å": 2.96}}, "charge_e": 1.13, "volume_Å³": 14.5, "moment_μB": 0.0, "atoms_near": "C 1.01 1.93 0.02; C -1.04 0.28 2.00; C 1.82 -1.11 -1.31; Mo 1.27 -2.19 0.55; Mo -0.73 2.12 -1.47; Mo -2.67 0.18 0.58; Mo 2.71 0.44 -0.38; Mo -1.62 -0.33 -2.46; Mo -1.12 -1.77 2.17; Mo -1.78 -2.46 -0.62; Mo 1.33 0.27 -2.94; Mo 0.49 -2.36 -2.19; Mo -1.05 2.35 2.04"}, "at_the_top": {"neighbours": {"C": {"count": 2, "shortest_Å": 2.05, "mean_Å": 2.09}, "Mo": {"count": 10, "shortest_Å": 2.62, "mean_Å": 3.02}}, "charge_e": 1.11, "volume_Å³": 15.9, "moment_μB": 0.0, "atoms_near": "C -1.73 -0.03 1.09; C 0.68 1.61 -1.22; Mo 0.53 -2.43 -0.83; Mo 2.19 -0.01 -1.59; Mo -1.61 2.10 1.06; Mo -1.61 -2.14 1.05; Mo 2.01 2.17 0.35; Mo -2.98 -0.12 -0.59; Mo -0.72 0.19 3.04; Mo -1.11 1.63 -2.52; Mo 0.86 -2.11 2.51; C 1.46 -1.58 -2.63; Mo 3.02 -1.52 0.56; C 3.48 0.53 0.16; C 0.06 -3.38 1.02"}, "moving_most_across_the_top": "the guest", "at_the_end": {"neighbours": {"C": {"count": 4, "shortest_Å": 2.29, "mean_Å": 2.41}, "Mo": {"count": 10, "shortest_Å": 2.68, "mean_Å": 2.94}}, "charge_e": 1.15, "volume_Å³": 14.1, "moment_μB": 0.0}, "jump_Å": 2.44, "neighbours_left_behind": 7, "other_atoms_that_moved_over_1_Å": [], "band": [[0.0, 0.0], [0.3, 0.35], [0.9, 1.05], [1.3, 1.16], [1.8, 0.88], [2.2, 0.35], [2.4, 0.13]], "moved_with_spin": false, "rise_in_the_cell's_pressure_from_start_to_top_GPa": 0.52, "estimated_change_at_a_relaxed_volume_eV": {"barrier": 0.0}}}], "run_times": ["r²SCAN relaxations and elastic bands in our DFT code, for a hop into a vacancy, 4 runs (107 atoms): 26 to 34 s each on one H200.", "searches for lower electronic states, and single points in r²SCAN, PBEsol and RPBE, in our DFT code, 5 runs (107 to 108 atoms): 27 to 96 s each on one H200.", "a search for paths on the learned potential PET-MAD-S 1.6, 4 runs (107 atoms): 631 to 889 s each on 4 vCPUs (AMD EPYC).", "r²SCAN relaxations and elastic bands in our DFT code, for a hop into a vacancy, 4 runs (107 atoms): 23 to 28 s each on one H100.", "searches for lower electronic states, and single points in r²SCAN, PBEsol and RPBE, in our DFT code, 10 runs (107 to 108 atoms): 29 to 89 s each on one H100.", "r²SCAN relaxations in our DFT code, of a guest on the host's site, 4 runs (108 atoms): 169 to 396 s each on 8 vCPUs (Intel Xeon).", "r²SCAN relaxation of an element's crystal in our DFT code, 2 runs (1 atoms): 9 to 11 s each on 8 vCPUs (AMD EPYC).", "PBEsol relaxation of an element's crystal in our DFT code, 2 runs (1 atoms): 7 to 8 s each on 8 vCPUs (AMD EPYC).", "RPBE relaxation of an element's crystal in our DFT code, 2 runs (1 atoms): 6 to 9 s each on 8 vCPUs (AMD EPYC)."]}